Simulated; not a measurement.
{"formula": "Ba4SrSn5O15", "space_group": "P4/mmm", "property": "Seebeck coefficient against doping and temperature", "of": {"carriers": "electrons"}, "method": {"name": "Boltzmann equation at a constant relaxation time, on HSE06's bands with spin–orbit coupling, as our own script fitted them to its levels and r²SCAN's", "program": "The DFT code and BoltzTraP2 26.3.1", "known_error": "In our only tests with gaps over 1 eV in r²SCAN, on three oxides and TiCoSb, whose gaps reach 2.2 eV, it fell short of all 14 measured coefficients, typically by a third. Our checks add no k-points between the lines that a note describes, so a value can occasionally be off by several times what they show, above all where many bands cross near an edge, as in a supercell."}, "notes": ["Each mass is that of one parabolic band with as many electrons and the same conductivity or Seebeck coefficient.", "The values without an axis are for grains of all orientations side by side.", "While one sign of carrier conducts, the coefficient depends on how the relaxation time changes with energy, and not on its length. The second set of values has scattering in proportion to the density of states, which in doped crystals missed measurements by more, nearly always falling short, and sometimes had the wrong sign.", "The highest power factor is sought among the dopings of 10¹⁷ to 10²¹ per cm³ that give the coefficient the carriers' own sign, and leave the Fermi level within 0.5 eV of the gap.", "Doping only moves the Fermi level in the static crystal's bands, which is crude at 10²¹ per cm³. Phonon drag and polarons are left out, and whether the crystal can be so doped or so heated isn't calculated.", "The remaining notes are on the crystal's structure and ground state.", "The gap of an oxide of Zn, Cd, In or tetravalent Sn in r²SCAN is often half the real one."], "caution": "Some of these results are doubtful; see the notes after them.", "structure": {"cell": {"a": 4.117, "c": 20.585}, "sites": [["Ba", "2g", 0, 0, 0.1979], ["Ba", "2g", 0, 0, 0.3994], ["Sr", "1a", 0, 0, 0], ["Sn", "1d", 0.5, 0.5, 0.5], ["Sn", "2h", 0.5, 0.5, 0.098], ["Sn", "2h", 0.5, 0.5, 0.2989], ["O", "1c", 0.5, 0.5, 0], ["O", "2e", 0, 0.5, 0.5], ["O", "2h", 0.5, 0.5, 0.1985], ["O", "2h", 0.5, 0.5, 0.3995], ["O", "4i", 0, 0.5, 0.0963], ["O", "4i", 0, 0.5, 0.2988]], "relaxed_in": "r²SCAN", "starting_structure": "a calculated one from the Materials Project"}, "values": {"net_doping_per_cm3": [1e+18, 1e+19, 1e+20, 1e+21], "seebeck_coefficient_microvolt_per_K": {"300 K": [-296, -122, -25, null], "600 K": [-383, -194, -52, null], "900 K": [-434, -240, -80, null]}, "seebeck_coefficient_with_scattering_by_density_of_states_microvolt_per_K": {"300 K": [-251, -88, -15, null], "600 K": [-336, -151, -32, null], "900 K": [-386, -195, -50, null]}, "seebeck_coefficient_by_axis_microvolt_per_K": {"a": {"300 K": [-296, -122, -32, null], "600 K": [-386, -198, -62, null], "900 K": [-440, -247, -89, null]}, "c": {"300 K": [-295, -121, -3, null], "600 K": [-378, -188, -23, null], "900 K": [-420, -225, -53, null]}}, "conductivity_over_relaxation_time_1e18_per_ohm_m_s": {"300 K": [0.13, 1.3, 10, null], "600 K": [0.12, 1.2, 10, null], "900 K": [0.12, 1.2, 9.9, null]}, "conductivity_over_relaxation_time_by_axis_1e18_per_ohm_m_s": {"a": {"300 K": [0.13, 1.3, 12, null], "600 K": [0.13, 1.3, 11, null], "900 K": [0.12, 1.2, 11, null]}, "c": {"300 K": [0.13, 1.2, 8.1, null], "600 K": [0.12, 1.2, 7.5, null], "900 K": [0.11, 1.1, 7.1, null]}}, "fermi_level_above_the_conduction_band_bottom_eV": {"300 K": [-0.02, 0.07, 0.34, null], "600 K": [-0.1, 0.04, 0.33, null], "900 K": [-0.2, 0.0, 0.32, null]}, "conductivity_mass_in_electron_masses": {"300 K": [0.22, 0.22, 0.27, null], "600 K": [0.23, 0.23, 0.28, null], "900 K": [0.24, 0.24, 0.28, null]}, "seebeck_mass_in_electron_masses": {"300 K": [0.21, 0.21, 0.18, null], "600 K": [0.21, 0.21, 0.19, null], "900 K": [0.21, 0.21, 0.2, null]}, "highest_power_factor_over_relaxation_time_1e10_W_per_m_K2_s": {"300 K": 1.9, "600 K": 5.0, "900 K": 8.2}, "doping_at_that_power_factor_per_cm3": {"300 K": 9e+18, "600 K": 2e+19, "900 K": 3e+19}, "seebeck_coefficient_at_that_power_factor_microvolt_per_K": {"300 K": -132, "600 K": -144, "900 K": -152}, "gap_of_these_bands_eV": 2.56}, "ground_state": {"method": "r²SCAN", "program": "dft", "energy_above_hull_meV_per_atom": 7, "magnetic_order": "none"}, "notes_on_the_results": {"notes": ["The bands are r²SCAN's, corrected by a fit to HSE06's own levels at 36 k-points. Near the edges the fit misses a point that is left out of it by about 7 meV, on average.", "The bands have a gap of 2.56 eV, against a gap of 1.63 eV in r²SCAN with spin–orbit coupling.", "The sums count the calculated bands' states within 1.2 eV of the band edges, with BoltzTraP2's limit on the Fermi function's argument (fd._FD_XMAX) set to 60. For the second set, our script finds the mean squared velocity at each energy in bins of 0.005 meV, on up to eight randomly shifted k-meshes.", "BoltzTraP2 interpolated the bands from 639 k-points that symmetry leaves distinct, and misses further points near the edges by about 1 meV. The crystal's lattice planes lie up to 20.6 Å apart, so each k-point near a band edge was put on a line of 16 across the zone, at right angles to those planes. As a check, the sums were repeated with lines of half as many, and with a Fourier series that is smoother from one line to the next, each time with other random shifts. That changes the given tables of Seebeck coefficients and conductivities by 3% or less, with a coefficient's size taken as at least 86 μV/K and at most 500.", "A null Seebeck coefficient at one doping is where the Fermi level would lie over 0.5 eV beyond the gap, which wasn't calculated."]}, "run_times": {"this_property": ["r²SCAN+SOC single point with band energies, 7 runs (25 atoms, 32 k-points): from 16 s (bands at 7 k-points) to 66 s (bands at 25 k-points) on 16 vCPUs, summing to 4.2 min.", "Gaussian-process model of a hybrid's correction to the bands, 3 runs: 1 to 2 s each on 4 vCPUs (AMD EPYC), summing to 5 s.", "HSE06+SOC single point with band energies, 5 runs (25 atoms, 16 k-points, bands at 6 k-points, light settings): 68 s to 3.1 min each on 32 vCPUs (Intel Xeon), summing to 10 min.", "r²SCAN+SOC single point with band energies, 7 runs (25 atoms, 32 k-points): from 2.1 min to 11 min (both of those: bands at 76 k-points) on 16 vCPUs (Intel Xeon), summing to 29 min.", "BoltzTraP2, band interpolation and Boltzmann transport, 3 runs (25 atoms, 24 bands): from 18 s (355 irreducible k-points) to 57 s (639 irreducible k-points) on 4 vCPUs (AMD EPYC), summing to 2.0 min.", "Together these used 14 vCPU-hours."]}}